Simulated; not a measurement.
{"formula": "Sc2Pt9Zn", "space_group": "P4/mmm", "property": "optical response and colour of a metal", "method": {"name": "r²SCAN", "program": "dft", "known_error": "In our tests on 21 metals, its reflectance near 633 nm missed the measured one by 4 percentage points in the median, but by 19 to 28 in copper, TiN and AuAl₂, and in an earlier test by 38 in VN."}, "notes": ["The spectrum is that of independent particles, without local fields or spin–orbit coupling. The free electrons' damping isn't calculated, but taken as 0.1 eV. The transitions between bands are smeared by 0.1 eV, and their lifetimes, which would smooth peaks and dips, are left out.", "A reflectance is a flat surface's at normal incidence, and the colour is that of its mirror reflection in daylight. They and ε are means over polarisations. The film is free-standing and has that mean ε, and the sunlight is AM1.5G. The sphere is far smaller than the wavelength, and a value for a range is a mean over photon energy. The dip is the lowest clear local minimum from 390 to 750 nm, and its place is only rough.", "The lowest plasmon is taken as the first energy at which ε₁ rises through zero with an ε₂ under 2, or under 5 if that zero is sharp. The strongest peak of energy loss can lie far higher. Over 8 eV ε₁ often grazes zero, so the plasmon can be many eV wide, and another zero could have counted. Its energy hasn't been tested against measurement."], "values": {"unscreened_plasma_energy_of_free_electrons_eV": 4.64, "least_unscreened_plasma_energy_over_polarisations_eV": 3.89, "polarisation_of_plasmon_and_onset": "across c", "lowest_plasmon_eV": 20.94, "interband_onset_eV": null, "reflectance_percent": {"450 nm": 68, "550 nm": 61, "633 nm": 53, "650 nm": 52}, "permittivity_at_633_nm": {"ε1": 13, "ε2": 25}, "dip_in_reflectance": {"wavelength_nm": 700, "reflectance_percent": 51}, "interband_ε2": {"0.5 eV": 51, "0.75 eV": 41, "1 eV": 29, "1.25 eV": 27, "1.5 eV": 23, "2 eV": 26, "3 eV": 18, "5 eV": 8.6}, "colour_CIELAB": {"L*": 81, "a*": -2, "b*": -6, "C*": 7}, "sunlight_absorbed_by_an_opaque_piece_percent": 39, "daylight_through_a_10_nm_film_percent": 12, "width_of_hyperbolic_range_eV": 0.0, "absorption_of_a_small_sphere_in_water_um2_per_um3": {"400 to 700 nm": 8.7, "700 to 1350 nm": 5.1}, "mean_interband_ε2_from_800_to_2500_nm": 33}, "structure": {"cell": {"a": 3.96, "c": 11.803}, "sites": [["Sc", "2g", 0, 0, 0.3293], ["Pt", "1c", 0.5, 0.5, 0], ["Pt", "2e", 0, 0.5, 0.5], ["Pt", "2h", 0.5, 0.5, 0.3311], ["Pt", "4i", 0, 0.5, 0.1619], ["Zn", "1a", 0, 0, 0]], "relaxed_in": "r²SCAN", "starting_structure": "a calculated one from the Alexandria database"}, "ground_state": {"method": "r²SCAN", "program": "dft", "energy_above_hull_meV_per_atom": 4, "magnetic_order": "none"}, "notes_on_the_results": {"notes": ["The free electrons' plasma energy is 4.64 eV (5.0 across c and 3.9 along c). The plasmon is given for light polarised across c, where the crystal conducts best. That polarisation's ε₁ first rises through zero at 1.32 eV, but with an ε₂ of 25 that is too damped to count as a plasmon. The lowest zero that is sharp, or has little loss, is the plasmon at 20.94 eV.", "Up to 8 eV, the mean ε₂ of the transitions between bands has a local peak of 37 at 2.3 eV. For light polarised across c, the ε₂ of the transitions between bands is already over 1 at 0.3 eV, the lowest energy that is looked at, so no onset is given. A clear window, in which it stays under 1 just above the plasmon, is looked for only where the plasmon lies under 5 eV.", "Between 0.5 and 5 eV, a small sphere of it in water absorbs with its most prominent peak at 1.64 eV, where its cross-section for each volume is 6.5 μm² per μm³ and ε is 6.8 + 22i for the polarisation that absorbs most. By 5 eV that cross-section has risen further, to 60. The sphere's plasmon needs ε₁ near −3.5 and a small ε₂.", "From 2.47 eV to 2.56 eV, ε₁ is negative for one polarisation and positive for another, and that is the widest of several such stretches. But to count as hyperbolic it has to be larger in size than ε₂ in both, and no such range is 0.05 eV wide. Within that stretch it comes nearest at 2.52 eV, where ε is −1.3 + 34i across c and 0.68 + 32i along c."]}, "run_times": {"this_property": ["r²SCAN single point with independent-particle optics (12 atoms, 324 k-points, 162-point k-mesh for the optics, 212 bands, k·p interpolation between the k-points): 2.8 min on 4 vCPUs (AMD EPYC)."]}}